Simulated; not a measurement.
{"formula": "CaPdAl3", "space_group": "Pnma", "property": "electric field gradients and quadrupole couplings", "method": {"name": "r²SCAN", "program": "our DFT code", "known_error": "In our tests on 74 crystals, 83 quadrupole couplings of various elements lay typically 10% from the measured ones, and within 25% four times in five, though small ones can be far off."}, "notes": ["The gradients are for atoms at rest. Vzz is the tensor's principal value of largest size. A coupling is the size of eQVzz/h, for the isotope's tabulated quadrupole moment Q (Stone, IAEA, INDC(NDS)-0833, 2021). A site's number counts its element's sites in the structure's order.", "The gradient at Pd is what is left of large parts that cancel. In our repeats of gradients over 0.3 × 10²¹ V/m² that passed our other checks, our DFT code's and VASP's sizes differed by over a quarter at 3 of 36 sites of Pd and 12 of 55 of Pt."], "caution": "Some of these results are doubtful; see the notes after them.", "structure": {"cell": {"a": 8.34, "b": 4.165, "c": 11.116}, "sites": [["Ca", "4c", 0.1822, 0.25, 0.0072], ["Pd", "4c", 0.119, 0.25, 0.3617], ["Al", "4c", 0.0558, 0.25, 0.5883], ["Al", "4c", 0.3477, 0.25, 0.7221], ["Al", "4c", 0.3944, 0.25, 0.2796]], "relaxed_in": "r²SCAN", "starting_structure": "a guess, made by putting other elements into a known structure and scaling its cell"}, "values": {"sites": {"Ca": {"Vzz_1e21_V_per_m2": 2.11, "asymmetry": 0.42, "isotope": "43Ca", "quadrupole_coupling_size_MHz": 2.08, "highest_NQR_line_MHz": 0.439}, "Pd": {"Vzz_1e21_V_per_m2": -2.34, "asymmetry": 0.64, "isotope": "105Pd", "quadrupole_coupling_size_MHz": 37.3, "highest_NQR_line_MHz": 10.5}, "Al1": {"Vzz_1e21_V_per_m2": -1.15, "asymmetry": 0.95, "Vzz_axis": "towards a neighbouring Al", "isotope": "27Al", "quadrupole_coupling_size_MHz": 4.07, "highest_NQR_line_MHz": 1.09}, "Al2": {"Vzz_1e21_V_per_m2": 1.34, "asymmetry": 0.88, "Vzz_axis": "at 87° to its shortest bond (to Pd)", "isotope": "27Al", "quadrupole_coupling_size_MHz": 4.75, "highest_NQR_line_MHz": 1.28}, "Al3": {"Vzz_1e21_V_per_m2": -4.25, "asymmetry": 0.08, "Vzz_axis": "towards a neighbouring Pd", "isotope": "27Al", "quadrupole_coupling_size_MHz": 15.1, "highest_NQR_line_MHz": 4.51}}}, "ground_state": {"method": "r²SCAN", "program": "our DFT code", "energy_above_hull_meV_per_atom": 54, "magnetic_order": "none"}, "notes_on_the_results": {"notes": ["By Löwdin's projections, Al1's p orbital along the axis of Vzz holds 0.81 electrons, and the two across it 0.74 each on average; Al2's p orbital along the axis of Vzz holds 0.74 electrons, and the two across it 0.80 each on average; Al3's p orbital along the axis of Vzz holds 0.87 electrons, and the two across it 0.67 each on average. These counts move charge from anions to cations, so they compare only between sites with like neighbours, and to about 0.03 electron. In our tests an imbalance of under 0.2 electron followed the gradient poorly.", "At Ca and Pd, a coarser mesh of k-points may change the gradient by up to a quarter, or by 0.04 × 10²¹ V/m² where it is small.", "Where the asymmetry is near 1, Vzz's sign and axis say little."]}, "run_times": {"this_property": ["Our DFT code, r²SCAN single point with electric field gradients, 2 runs (20 atoms): 13 s (240 k-points) and 37 s (520 k-points) on 16 vCPUs (Intel Xeon).", "Our DFT code, r²SCAN single point (20 atoms, 240 k-points): 27 s on 16 vCPUs (Intel Xeon).", "Together these used 21 vCPU-minutes."]}}